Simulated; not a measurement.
{"series": "A free film of HfO2 with faces that come from the fluorite cube's {100}, 6 layers of cations thick, at its crystal's own lattice, with 3 × (H2O taken up) on each face of the cell", "what_changes": "the phase and its face", "about": "These values are gathered from the members' own records, and the series may have further members that aren't given here. A pair of members is compared in the methods that have both. The methods disagree on it if two put it in opposite orders, each by more than any stated margin, and it's otherwise too close to tell if one is within that margin. Signs are counted likewise. A percentage is null where the mean size is within the margin. Agreement between methods doesn't show that they're right.", "quantities": [{"quantity": "the mean surface energy of its two faces, against free H2O at 0 K, in J/m²", "methods_and_checks": ["Single points, in VASP unless another code is named, on r²SCAN+rVV10 structures that the learned potential PET-MAD searched, at 0 K with static nuclei. One-shot HSE06 is HSE06's energy and levels on r²SCAN+rVV10's orbitals, without self-consistency. r²SCAN+rVV10's adsorption energies of water, with no vibrations, against 10 heats measured on oxides' powders: 39% off on average (our mark is 25%), and 10 are too large in size; the changes between them are 59% off (mark 50%), and 26 of 33 go the right way. This missed our marks. r²SCAN+rVV10's adsorption energies of water and ammonia, with no vibrations, against 6 from thermal desorption off single faces of TiO2 and MgO: 24% off on average (our mark is 25%), and 5 are too large in size; the changes between them are 40% off (mark 50%), and 6 of 6 go the right way. This met our marks. r²SCAN+rVV10's surface energies with water, against 7 measured on powders: 62% off on average (our mark is 25%), and 0 are too large in size; the changes between them are 92% off (mark 50%), and 13 of 17 go the right way. This missed our marks. A search with twice the effort, from another seed, found a lower form, by over 0.02 J/m², in 3 of 34 films with an ending or moved ions that keep their phase. The largest gain was 0.09 J/m², or 8% of their mean surface energy. The records give the forms so found, but a film with no such start may have missed as much."], "members": [{"member": "antipolar orthorhombic (Pbca), (100)", "note": "The bare film that its change counts from is only metastable, 0.37 J/m² over one that has left the phase, in r²SCAN+rVV10. Some of its molecules are on no cation, and its levels depend on how those are turned, so they aren't compared.", "r²SCAN+rVV10": -0.498, "r²SCAN": -0.477, "PBEsol": -0.546, "LDA": -1.03, "one-shot HSE06": -0.282, "HSE06": -0.292}, {"member": "monoclinic (P2₁/c), (001)", "note": "Some of its molecules are on no cation, and its levels depend on how those are turned, so they aren't compared.", "r²SCAN+rVV10": -0.5, "r²SCAN": -0.483, "PBEsol": -0.591, "LDA": -1.062, "one-shot HSE06": -0.288, "HSE06": -0.297}, {"member": "monoclinic (P2₁/c), (010)", "note": "Some of its molecules are on no cation, and its levels depend on how those are turned, so they aren't compared.", "r²SCAN+rVV10": -0.618, "r²SCAN": -0.596, "PBEsol": -0.644, "LDA": -1.125, "one-shot HSE06": -0.41, "HSE06": -0.418}, {"member": "monoclinic (P2₁/c), (100)", "note": "It lies on another cut of the crystal than the one that breaks the fewest bonds, on which it ended higher or left its phase. Like films may lie on either cut, and a difference between them can be mainly due to that. The bare film that its change counts from lies on another cut of the crystal, so that change includes rearranging the film from one cut to the other. Some of its molecules are on no cation, and its levels depend on how those are turned, so they aren't compared.", "r²SCAN+rVV10": -0.507, "r²SCAN": -0.496, "PBEsol": -0.526, "LDA": -0.982, "one-shot HSE06": -0.317, "HSE06": -0.327}, {"member": "polar orthorhombic (Pca2₁), (001)", "note": "It has left its phase, as it was cut, and its middle fits the monoclinic (P2₁/c) crystal. Some of its molecules are on no cation, and its levels depend on how those are turned, so they aren't compared."}, {"member": "polar orthorhombic (Pca2₁), (010)", "note": "The bare film that its change counts from is only metastable, 0.44 J/m² over one that has left the phase, in r²SCAN+rVV10. Some of its molecules are on no cation, and its levels depend on how those are turned, so they aren't compared.", "r²SCAN+rVV10": -0.552, "r²SCAN": -0.526, "PBEsol": -0.589, "LDA": -1.07, "one-shot HSE06": -0.332, "HSE06": -0.341}, {"member": "polar orthorhombic (Pca2₁), (100)", "note": "The bare film that its change counts from is only metastable, 0.06 J/m² over one that has left the phase, in r²SCAN+rVV10. Some of its molecules are on no cation, and its levels depend on how those are turned, so they aren't compared.", "r²SCAN+rVV10": -0.57, "r²SCAN": -0.54, "PBEsol": -0.589, "LDA": -1.097, "one-shot HSE06": -0.325, "HSE06": -0.335}, {"member": "tetragonal (P4₂/nmc), (001)", "note": "A film that we count as having left this phase is 0.56 J/m² lower in r²SCAN+rVV10. Any faces with which it leaves its phase are passed over, so its faces needn't be those that it has at other thicknesses. The bare film that its change counts from is only metastable, 0.19 J/m² over one that has left the phase, in r²SCAN+rVV10. Some of its molecules are on no cation, and its levels depend on how those are turned, so they aren't compared.", "r²SCAN+rVV10": -0.3, "r²SCAN": -0.267, "PBEsol": -0.415, "LDA": -0.941, "one-shot HSE06": -0.037, "HSE06": -0.046}, {"member": "tetragonal (P4₂/nmc), (110)", "note": "Some of its molecules are on no cation, and its levels depend on how those are turned, so they aren't compared.", "r²SCAN+rVV10": -0.641, "r²SCAN": -0.613, "PBEsol": -0.685, "LDA": -1.181, "one-shot HSE06": -0.396, "HSE06": -0.403}], "agreement": {"margin": 0.02, "all methods": {"on_each_member's_sign": {"agree": 8, "disagree": 0}, "on_each_pair's_order": {"agree": 19, "disagree": 2, "too_close_to_tell": 7}}, "r²SCAN against r²SCAN+rVV10": {"on_each_member's_sign": {"agree": 8, "disagree": 0}, "on_each_pair's_order": {"agree": 23, "disagree": 0, "too_close_to_tell": 5}, "mean_difference": 0.0235, "mean_absolute_difference_as_percent_of_the_mean_size": 4.5, "mean_absolute_difference_in_changes_between_members_as_percent_of_their_mean_size": 7.5}, "PBEsol against r²SCAN+rVV10": {"on_each_member's_sign": {"agree": 8, "disagree": 0}, "on_each_pair's_order": {"agree": 22, "disagree": 0, "too_close_to_tell": 6}, "mean_difference": -0.0499, "mean_absolute_difference_as_percent_of_the_mean_size": 9.5, "mean_absolute_difference_in_changes_between_members_as_percent_of_their_mean_size": 34.1}, "LDA against r²SCAN+rVV10": {"on_each_member's_sign": {"agree": 8, "disagree": 0}, "on_each_pair's_order": {"agree": 23, "disagree": 0, "too_close_to_tell": 5}, "mean_difference": -0.538, "mean_absolute_difference_as_percent_of_the_mean_size": 102.8, "mean_absolute_difference_in_changes_between_members_as_percent_of_their_mean_size": 46.5}, "one-shot HSE06 against r²SCAN+rVV10": {"on_each_member's_sign": {"agree": 8, "disagree": 0}, "on_each_pair's_order": {"agree": 21, "disagree": 0, "too_close_to_tell": 7}, "mean_difference": 0.225, "mean_absolute_difference_as_percent_of_the_mean_size": 43.0, "mean_absolute_difference_in_changes_between_members_as_percent_of_their_mean_size": 24.6}, "HSE06 against r²SCAN+rVV10": {"on_each_member's_sign": {"agree": 8, "disagree": 0}, "on_each_pair's_order": {"agree": 21, "disagree": 0, "too_close_to_tell": 7}, "mean_difference": 0.216, "mean_absolute_difference_as_percent_of_the_mean_size": 41.3, "mean_absolute_difference_in_changes_between_members_as_percent_of_their_mean_size": 25.0}}}, {"quantity": "the film's energy over the compound's usual crystal, against free H2O at 0 K, in meV per cation", "methods_and_checks": ["Single points, in VASP unless another code is named, on r²SCAN+rVV10 structures that the learned potential PET-MAD searched, at 0 K with static nuclei. One-shot HSE06 is HSE06's energy and levels on r²SCAN+rVV10's orbitals, without self-consistency. r²SCAN+rVV10's adsorption energies of water, with no vibrations, against 10 heats measured on oxides' powders: 39% off on average (our mark is 25%), and 10 are too large in size; the changes between them are 59% off (mark 50%), and 26 of 33 go the right way. This missed our marks. r²SCAN+rVV10's adsorption energies of water and ammonia, with no vibrations, against 6 from thermal desorption off single faces of TiO2 and MgO: 24% off on average (our mark is 25%), and 5 are too large in size; the changes between them are 40% off (mark 50%), and 6 of 6 go the right way. This met our marks. r²SCAN+rVV10's surface energies with water, against 7 measured on powders: 62% off on average (our mark is 25%), and 0 are too large in size; the changes between them are 92% off (mark 50%), and 13 of 17 go the right way. This missed our marks. A search with twice the effort, from another seed, found a lower form, by over 0.02 J/m², in 3 of 34 films with an ending or moved ions that keep their phase. The largest gain was 0.09 J/m², or 8% of their mean surface energy. The records give the forms so found, but a film with no such start may have missed as much."], "members": [{"member": "antipolar orthorhombic (Pbca), (100)", "note": "The bare film that its change counts from is only metastable, 0.37 J/m² over one that has left the phase, in r²SCAN+rVV10. Some of its molecules are on no cation, and its levels depend on how those are turned, so they aren't compared.", "r²SCAN+rVV10": -112.3, "r²SCAN": -86.4, "PBEsol": -107.1, "LDA": -252.7, "one-shot HSE06": -20.3, "HSE06": -22.1}, {"member": "monoclinic (P2₁/c), (001)", "note": "Some of its molecules are on no cation, and its levels depend on how those are turned, so they aren't compared.", "r²SCAN+rVV10": -137.2, "r²SCAN": -132.4, "PBEsol": -162.0, "LDA": -291.3, "one-shot HSE06": -79.0, "HSE06": -81.4}, {"member": "monoclinic (P2₁/c), (010)", "note": "Some of its molecules are on no cation, and its levels depend on how those are turned, so they aren't compared.", "r²SCAN+rVV10": -169.3, "r²SCAN": -163.5, "PBEsol": -176.6, "LDA": -308.3, "one-shot HSE06": -112.3, "HSE06": -114.6}, {"member": "monoclinic (P2₁/c), (100)", "note": "It lies on another cut of the crystal than the one that breaks the fewest bonds, on which it ended higher or left its phase. Like films may lie on either cut, and a difference between them can be mainly due to that. The bare film that its change counts from lies on another cut of the crystal, so that change includes rearranging the film from one cut to the other. Some of its molecules are on no cation, and its levels depend on how those are turned, so they aren't compared.", "r²SCAN+rVV10": -143.4, "r²SCAN": -140.3, "PBEsol": -148.8, "LDA": -277.9, "one-shot HSE06": -89.8, "HSE06": -92.4}, {"member": "polar orthorhombic (Pca2₁), (001)", "note": "It has left its phase, as it was cut, and its middle fits the monoclinic (P2₁/c) crystal. Some of its molecules are on no cation, and its levels depend on how those are turned, so they aren't compared.", "r²SCAN+rVV10": -96.6, "r²SCAN": -85.4, "PBEsol": -105.8, "LDA": -260.8, "one-shot HSE06": -40.8, "HSE06": -43.6}, {"member": "polar orthorhombic (Pca2₁), (010)", "note": "The bare film that its change counts from is only metastable, 0.44 J/m² over one that has left the phase, in r²SCAN+rVV10. Some of its molecules are on no cation, and its levels depend on how those are turned, so they aren't compared.", "r²SCAN+rVV10": -106.5, "r²SCAN": -82.3, "PBEsol": -101.2, "LDA": -244.3, "one-shot HSE06": -19.2, "HSE06": -21.0}, {"member": "polar orthorhombic (Pca2₁), (100)", "note": "The bare film that its change counts from is only metastable, 0.06 J/m² over one that has left the phase, in r²SCAN+rVV10. Some of its molecules are on no cation, and its levels depend on how those are turned, so they aren't compared.", "r²SCAN+rVV10": -105.1, "r²SCAN": -80.1, "PBEsol": -94.9, "LDA": -239.8, "one-shot HSE06": -13.7, "HSE06": -15.5}, {"member": "tetragonal (P4₂/nmc), (001)", "note": "A film that we count as having left this phase is 0.56 J/m² lower in r²SCAN+rVV10. Any faces with which it leaves its phase are passed over, so its faces needn't be those that it has at other thicknesses. The bare film that its change counts from is only metastable, 0.19 J/m² over one that has left the phase, in r²SCAN+rVV10. Some of its molecules are on no cation, and its levels depend on how those are turned, so they aren't compared.", "r²SCAN+rVV10": 48.4, "r²SCAN": 77.0, "PBEsol": 25.1, "LDA": -134.3, "one-shot HSE06": 145.8, "HSE06": 142.5}, {"member": "tetragonal (P4₂/nmc), (110)", "note": "Some of its molecules are on no cation, and its levels depend on how those are turned, so they aren't compared.", "r²SCAN+rVV10": -45.6, "r²SCAN": -18.4, "PBEsol": -50.4, "LDA": -204.9, "one-shot HSE06": 48.2, "HSE06": 45.7}], "agreement": {"margin": 3.0, "all methods": {"on_each_member's_sign": {"agree": 7, "disagree": 2}, "on_each_pair's_order": {"agree": 30, "disagree": 4, "too_close_to_tell": 2}}, "r²SCAN against r²SCAN+rVV10": {"on_each_member's_sign": {"agree": 9, "disagree": 0}, "on_each_pair's_order": {"agree": 32, "disagree": 2, "too_close_to_tell": 2}, "mean_difference": 17.3, "mean_absolute_difference_as_percent_of_the_mean_size": 16.2, "mean_absolute_difference_in_changes_between_members_as_percent_of_their_mean_size": 17.8}, "PBEsol against r²SCAN+rVV10": {"on_each_member's_sign": {"agree": 9, "disagree": 0}, "on_each_pair's_order": {"agree": 31, "disagree": 3, "too_close_to_tell": 2}, "mean_difference": -6.01, "mean_absolute_difference_as_percent_of_the_mean_size": 9.9, "mean_absolute_difference_in_changes_between_members_as_percent_of_their_mean_size": 20.5}, "LDA against r²SCAN+rVV10": {"on_each_member's_sign": {"agree": 8, "disagree": 1}, "on_each_pair's_order": {"agree": 31, "disagree": 4, "too_close_to_tell": 1}, "mean_difference": -150.0, "mean_absolute_difference_as_percent_of_the_mean_size": 139.6, "mean_absolute_difference_in_changes_between_members_as_percent_of_their_mean_size": 27.1}, "one-shot HSE06 against r²SCAN+rVV10": {"on_each_member's_sign": {"agree": 8, "disagree": 1}, "on_each_pair's_order": {"agree": 31, "disagree": 3, "too_close_to_tell": 2}, "mean_difference": 76.3, "mean_absolute_difference_as_percent_of_the_mean_size": 71.2, "mean_absolute_difference_in_changes_between_members_as_percent_of_their_mean_size": 31.3}, "HSE06 against r²SCAN+rVV10": {"on_each_member's_sign": {"agree": 8, "disagree": 1}, "on_each_pair's_order": {"agree": 31, "disagree": 3, "too_close_to_tell": 2}, "mean_difference": 73.9, "mean_absolute_difference_as_percent_of_the_mean_size": 69.0, "mean_absolute_difference_in_changes_between_members_as_percent_of_their_mean_size": 31.3}}}, {"quantity": "the energy of the change from the bare film, against free H2O at 0 K, in eV for each (H2O taken up)", "methods_and_checks": ["Single points, in VASP unless another code is named, on r²SCAN+rVV10 structures that the learned potential PET-MAD searched, at 0 K with static nuclei. One-shot HSE06 is HSE06's energy and levels on r²SCAN+rVV10's orbitals, without self-consistency. r²SCAN+rVV10's adsorption energies of water, with no vibrations, against 10 heats measured on oxides' powders: 39% off on average (our mark is 25%), and 10 are too large in size; the changes between them are 59% off (mark 50%), and 26 of 33 go the right way. This missed our marks. r²SCAN+rVV10's adsorption energies of water and ammonia, with no vibrations, against 6 from thermal desorption off single faces of TiO2 and MgO: 24% off on average (our mark is 25%), and 5 are too large in size; the changes between them are 40% off (mark 50%), and 6 of 6 go the right way. This met our marks. r²SCAN+rVV10's surface energies with water, against 7 measured on powders: 62% off on average (our mark is 25%), and 0 are too large in size; the changes between them are 92% off (mark 50%), and 13 of 17 go the right way. This missed our marks. A search with twice the effort, from another seed, found a lower form, by over 0.02 J/m², in 3 of 34 films with an ending or moved ions that keep their phase. The largest gain was 0.09 J/m², or 8% of their mean surface energy. The records give the forms so found, but a film with no such start may have missed as much."], "members": [{"member": "antipolar orthorhombic (Pbca), (100)", "note": "The bare film that its change counts from is only metastable, 0.37 J/m² over one that has left the phase, in r²SCAN+rVV10. Some of its molecules are on no cation, and its levels depend on how those are turned, so they aren't compared.", "r²SCAN+rVV10": -1.57, "r²SCAN": -1.417, "PBEsol": -1.365, "LDA": -1.749, "one-shot HSE06": -1.225, "HSE06": -1.227}, {"member": "monoclinic (P2₁/c), (001)", "note": "Some of its molecules are on no cation, and its levels depend on how those are turned, so they aren't compared.", "r²SCAN+rVV10": -1.39, "r²SCAN": -1.234, "PBEsol": -1.256, "LDA": -1.673, "one-shot HSE06": -1.045, "HSE06": -1.047}, {"member": "monoclinic (P2₁/c), (010)", "note": "Some of its molecules are on no cation, and its levels depend on how those are turned, so they aren't compared.", "r²SCAN+rVV10": -1.323, "r²SCAN": -1.184, "PBEsol": -1.163, "LDA": -1.566, "one-shot HSE06": -1.01, "HSE06": -1.014}, {"member": "monoclinic (P2₁/c), (100)", "note": "It lies on another cut of the crystal than the one that breaks the fewest bonds, on which it ended higher or left its phase. Like films may lie on either cut, and a difference between them can be mainly due to that. The bare film that its change counts from lies on another cut of the crystal, so that change includes rearranging the film from one cut to the other. Some of its molecules are on no cation, and its levels depend on how those are turned, so they aren't compared.", "r²SCAN+rVV10": -1.533, "r²SCAN": -1.393, "PBEsol": -1.325, "LDA": -1.707, "one-shot HSE06": -1.213, "HSE06": -1.216}, {"member": "polar orthorhombic (Pca2₁), (010)", "note": "The bare film that its change counts from is only metastable, 0.44 J/m² over one that has left the phase, in r²SCAN+rVV10. Some of its molecules are on no cation, and its levels depend on how those are turned, so they aren't compared.", "r²SCAN+rVV10": -1.578, "r²SCAN": -1.427, "PBEsol": -1.371, "LDA": -1.753, "one-shot HSE06": -1.241, "HSE06": -1.243}, {"member": "polar orthorhombic (Pca2₁), (100)", "note": "The bare film that its change counts from is only metastable, 0.06 J/m² over one that has left the phase, in r²SCAN+rVV10. Some of its molecules are on no cation, and its levels depend on how those are turned, so they aren't compared.", "r²SCAN+rVV10": -1.344, "r²SCAN": -1.178, "PBEsol": -1.168, "LDA": -1.582, "one-shot HSE06": -0.976, "HSE06": -0.977}, {"member": "tetragonal (P4₂/nmc), (001)", "note": "A film that we count as having left this phase is 0.56 J/m² lower in r²SCAN+rVV10. Any faces with which it leaves its phase are passed over, so its faces needn't be those that it has at other thicknesses. The bare film that its change counts from is only metastable, 0.19 J/m² over one that has left the phase, in r²SCAN+rVV10. Some of its molecules are on no cation, and its levels depend on how those are turned, so they aren't compared.", "r²SCAN+rVV10": -1.097, "r²SCAN": -0.927, "PBEsol": -0.983, "LDA": -1.422, "one-shot HSE06": -0.724, "HSE06": -0.727}, {"member": "tetragonal (P4₂/nmc), (110)", "note": "Some of its molecules are on no cation, and its levels depend on how those are turned, so they aren't compared.", "r²SCAN+rVV10": -1.583, "r²SCAN": -1.414, "PBEsol": -1.411, "LDA": -1.858, "one-shot HSE06": -1.224, "HSE06": -1.225}], "agreement": {"margin": 0.03, "all methods": {"on_each_member's_sign": {"agree": 8, "disagree": 0}, "on_each_pair's_order": {"agree": 21, "disagree": 0, "too_close_to_tell": 7}}, "r²SCAN against r²SCAN+rVV10": {"on_each_member's_sign": {"agree": 8, "disagree": 0}, "on_each_pair's_order": {"agree": 22, "disagree": 0, "too_close_to_tell": 6}, "mean_difference": 0.155, "mean_absolute_difference_as_percent_of_the_mean_size": 10.9, "mean_absolute_difference_in_changes_between_members_as_percent_of_their_mean_size": 7.5}, "PBEsol against r²SCAN+rVV10": {"on_each_member's_sign": {"agree": 8, "disagree": 0}, "on_each_pair's_order": {"agree": 24, "disagree": 0, "too_close_to_tell": 4}, "mean_difference": 0.172, "mean_absolute_difference_as_percent_of_the_mean_size": 12.1, "mean_absolute_difference_in_changes_between_members_as_percent_of_their_mean_size": 21.1}, "LDA against r²SCAN+rVV10": {"on_each_member's_sign": {"agree": 8, "disagree": 0}, "on_each_pair's_order": {"agree": 24, "disagree": 0, "too_close_to_tell": 4}, "mean_difference": -0.237, "mean_absolute_difference_as_percent_of_the_mean_size": 16.6, "mean_absolute_difference_in_changes_between_members_as_percent_of_their_mean_size": 34.4}, "one-shot HSE06 against r²SCAN+rVV10": {"on_each_member's_sign": {"agree": 8, "disagree": 0}, "on_each_pair's_order": {"agree": 21, "disagree": 0, "too_close_to_tell": 7}, "mean_difference": 0.345, "mean_absolute_difference_as_percent_of_the_mean_size": 24.2, "mean_absolute_difference_in_changes_between_members_as_percent_of_their_mean_size": 13.2}, "HSE06 against r²SCAN+rVV10": {"on_each_member's_sign": {"agree": 8, "disagree": 0}, "on_each_pair's_order": {"agree": 21, "disagree": 0, "too_close_to_tell": 7}, "mean_difference": 0.343, "mean_absolute_difference_as_percent_of_the_mean_size": 24.0, "mean_absolute_difference_in_changes_between_members_as_percent_of_their_mean_size": 13.6}}}, {"quantity": "the mean surface stress, in N/m", "methods_and_checks": ["Single points, in VASP unless another code is named, on r²SCAN+rVV10 structures that the learned potential PET-MAD searched, at 0 K with static nuclei. One-shot HSE06 is HSE06's energy and levels on r²SCAN+rVV10's orbitals, without self-consistency. It hasn't been checked against measurements. A search with twice the effort, from another seed, found a lower form, by over 0.02 J/m², in 3 of 34 films with an ending or moved ions that keep their phase. The largest gain was 0.09 J/m², or 8% of their mean surface energy. The records give the forms so found, but a film with no such start may have missed as much."], "members": [{"member": "antipolar orthorhombic (Pbca), (100)", "note": "The bare film that its change counts from is only metastable, 0.37 J/m² over one that has left the phase, in r²SCAN+rVV10. Some of its molecules are on no cation, and its levels depend on how those are turned, so they aren't compared.", "r²SCAN+rVV10": -1.58}, {"member": "monoclinic (P2₁/c), (001)", "note": "Some of its molecules are on no cation, and its levels depend on how those are turned, so they aren't compared.", "r²SCAN+rVV10": -0.09}, {"member": "monoclinic (P2₁/c), (010)", "note": "Some of its molecules are on no cation, and its levels depend on how those are turned, so they aren't compared.", "r²SCAN+rVV10": -1.2}, {"member": "monoclinic (P2₁/c), (100)", "note": "It lies on another cut of the crystal than the one that breaks the fewest bonds, on which it ended higher or left its phase. Like films may lie on either cut, and a difference between them can be mainly due to that. The bare film that its change counts from lies on another cut of the crystal, so that change includes rearranging the film from one cut to the other. Some of its molecules are on no cation, and its levels depend on how those are turned, so they aren't compared.", "r²SCAN+rVV10": -1.18}, {"member": "polar orthorhombic (Pca2₁), (001)", "note": "It has left its phase, as it was cut, and its middle fits the monoclinic (P2₁/c) crystal. Some of its molecules are on no cation, and its levels depend on how those are turned, so they aren't compared."}, {"member": "polar orthorhombic (Pca2₁), (010)", "note": "The bare film that its change counts from is only metastable, 0.44 J/m² over one that has left the phase, in r²SCAN+rVV10. Some of its molecules are on no cation, and its levels depend on how those are turned, so they aren't compared.", "r²SCAN+rVV10": -1.3}, {"member": "polar orthorhombic (Pca2₁), (100)", "note": "The bare film that its change counts from is only metastable, 0.06 J/m² over one that has left the phase, in r²SCAN+rVV10. Some of its molecules are on no cation, and its levels depend on how those are turned, so they aren't compared.", "r²SCAN+rVV10": -1.1}, {"member": "tetragonal (P4₂/nmc), (001)", "note": "A film that we count as having left this phase is 0.56 J/m² lower in r²SCAN+rVV10. Any faces with which it leaves its phase are passed over, so its faces needn't be those that it has at other thicknesses. The bare film that its change counts from is only metastable, 0.19 J/m² over one that has left the phase, in r²SCAN+rVV10. Some of its molecules are on no cation, and its levels depend on how those are turned, so they aren't compared.", "r²SCAN+rVV10": -0.59}, {"member": "tetragonal (P4₂/nmc), (110)", "note": "Some of its molecules are on no cation, and its levels depend on how those are turned, so they aren't compared.", "r²SCAN+rVV10": -0.32}]}, {"quantity": "the polar shift in the film's middle, as a percentage of the crystal's", "methods_and_checks": ["Single points, in VASP unless another code is named, on r²SCAN+rVV10 structures that the learned potential PET-MAD searched, at 0 K with static nuclei. One-shot HSE06 is HSE06's energy and levels on r²SCAN+rVV10's orbitals, without self-consistency. It hasn't been checked against measurements. A search with twice the effort, from another seed, found a lower form, by over 0.02 J/m², in 3 of 34 films with an ending or moved ions that keep their phase. The largest gain was 0.09 J/m², or 8% of their mean surface energy. The records give the forms so found, but a film with no such start may have missed as much. With hydrogen on the faces, the levels depend on which of several nearly tied arrangements is lowest. In 33 of our first 94 watered films with several forms, those within 0.1 eV of each other differed by over 0.5 eV in the vacuum's step, and by up to 1.9 eV, or 30% of an ionisation energy."], "members": [{"member": "polar orthorhombic (Pca2₁), (001)", "note": "It has left its phase, as it was cut, and its middle fits the monoclinic (P2₁/c) crystal. Some of its molecules are on no cation, and its levels depend on how those are turned, so they aren't compared."}, {"member": "polar orthorhombic (Pca2₁), (010)", "note": "The bare film that its change counts from is only metastable, 0.44 J/m² over one that has left the phase, in r²SCAN+rVV10. Some of its molecules are on no cation, and its levels depend on how those are turned, so they aren't compared.", "r²SCAN+rVV10": 104.0}, {"member": "polar orthorhombic (Pca2₁), (100)", "note": "The bare film that its change counts from is only metastable, 0.06 J/m² over one that has left the phase, in r²SCAN+rVV10. Some of its molecules are on no cation, and its levels depend on how those are turned, so they aren't compared.", "r²SCAN+rVV10": 101.0}]}]}